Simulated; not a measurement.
{"formula": "Na3Mn3VSe8", "space_group": "R-3m", "property": "relaxed structure and formation energy", "method": {"name": "r²SCAN", "program": "dft", "known_error": "On magnetic metals in our tests, it missed measured formation enthalpies by 0.08 eV per atom and volumes by 2% on average. Its competing phases and elements may have used any of our builds. Put on one zero, their energies agreed within 0.13 meV per atom in nine of ten, but about one magnetic run in fifty ended in another state."}, "notes": ["A learned potential took the relaxation's first steps, and DFT finished it. No distortion of lower symmetry was looked for, except any that an order of spins or orbitals brings, so the crystal may be unstable against one.", "The hull is built from a list of measured and predicted phases of these elements, in the same method. Most of those were relaxed by a learned potential and then loosely by DFT, which in a few left the potential's cell as it was.", "In our tests the cohesive energies of 22 transition metals missed by 0.4 eV per atom on average, and a compound carries its elements' errors in proportion.", "The states at the Fermi level are averaged over about 0.1 eV.", "A label such as Se1 counts that element's sites, in the structure's order.", "Our list of phases has no other structure of this formula, so none was compared.", "Without a U, r²SCAN can turn an insulating sulfide or selenide with moments into a metal, as r²SCAN did GaV₄S₈ in our tests, though most such metals had no gap in HSE06 either.", "r²SCAN can give a metal moments that are too large, or that the real one lacks, and can choose the wrong order."], "caution": "Some of these results are doubtful; see the notes after them.", "structure": {"cell": {"a": 7.452, "c": 20.842}, "sites": [["Na", "9d", 0.5, 0, 0.5], ["Mn", "9e", 0.5, 0, 0], ["V", "3a", 0, 0, 0], ["Se", "6c", 0, 0, 0.2638], ["Se", "18h", 0.1667, 0.8333, 0.0667]], "relaxed_in": "r²SCAN", "before_relaxation": {"source": "a calculated one from the Alexandria database", "space_group": "R-3m", "cell": {"a": 7.449, "c": 21.157}, "sites": [["Na", "9d", 0.5, 0, 0.5], ["Mn", "9e", 0.5, 0, 0], ["V", "3a", 0, 0, 0], ["Se", "6c", 0, 0, 0.2656], ["Se", "18h", 0.1662, 0.8338, 0.066]]}}, "values": {"formation_energy_eV_per_atom": -0.973, "energy_above_hull_meV_per_atom": 12, "cohesive_energy_eV_per_atom": 3.49, "band_gap_eV": 0.0, "states_at_fermi_level_per_eV_per_atom": 0.4, "unenhanced_sommerfeld_coefficient_mJ_per_K2_per_mol_of_atoms": 0.94, "density_g_per_cm3": 4.55, "volume_Å3_per_atom": 22.28, "magnetic_order": "ferromagnetic", "kind_of_order_is_decided_in_this_method": true, "net_moment_μB_per_formula_unit": 13.0, "dimensions_of_bonding": 3, "is_polar": false, "nearest_neighbours_Å": {"Mn–Se": 2.56, "V–Se": 2.56, "Na–Se": 2.95}, "neighbours": {"Na": "6 Se (2 at 2.95 and 4 at 3.00 Å) [NaSe₆ octahedron, angles 77 to 103°]", "Mn": "6 Se (4 at 2.56 and 2 at 2.59 Å) [MnSe₆ octahedron, angles 87 to 93°]", "V": "6 Se at 2.56 Å [VSe₆ octahedron, angles 87 to 93°]", "Se1": "3 Mn at 2.59 Å and 3 Na at 2.95 Å", "Se2": "2 Mn at 2.56 Å, 1 V at 2.56 Å and 2 Na at 3.00 Å"}, "shortest_distances_of_other_pairs_Å": {"Na–Na": 3.73, "Mn–Mn": 3.73, "Mn–V": 3.73}, "lowest_mixture_of_other_formulas": [{"formula": "Na4Mn3VSe8", "space_group": "R-3m", "share_of_atoms": 0.533, "formation_energy_eV_per_atom": -1.05, "structure_is_from": "Alexandria"}, {"formula": "Na2Mn2VSe6", "space_group": "C2/m", "share_of_atoms": 0.367, "formation_energy_eV_per_atom": -0.976, "structure_is_from": "Alexandria"}, {"formula": "MnSe2", "space_group": "P-3m1", "share_of_atoms": 0.1, "formation_energy_eV_per_atom": -0.675, "structure_is_by_analogy": true}], "energy_above_that_mixture_meV_per_atom": 12}, "notes_on_the_results": {"notes": ["Through its 6 Se, Na shares edges with 4 Na, 4 Mn and 2 V, and corners with 6 Mn. Through its 6 Se, Mn shares edges with 4 Na, 4 Mn and 2 V, and corners with 6 Na. Through its 6 Se, V shares edges with 6 Na and 6 Mn.", "The formation energy is relative to bcc Na, antiferromagnetic δ-Mn (lower in r²SCAN than its usual form), bcc V and trigonal Se.", "The MnSe₂ in the mixture lies 46 meV per atom below a measured form, which is in space group Pa-3 (COD 1010097).", "The V ions lie on a symmetry axis and, by a rough count from the net moment, may have their d level partly filled, and no run started from a Jahn–Teller distortion that alternates from ion to ion. So r²SCAN could have missed a gap that needs such a distortion, or an order of the orbitals or charges."]}, "run_times": {"relaxation_and_ground_state": ["The learned potential PET-OMat, first guess at the structure, which DFT may not use (15 atoms): 10 s on 4 vCPUs (AMD EPYC).", "r²SCAN single point (15 atoms, 3×3×3 k-mesh, spin-polarised): 30 s on 4 vCPUs (Intel Xeon).", "r²SCAN single point, 15 runs (spin-polarised): from 9 s (15 atoms, 162 k-points, light settings) to 2.0 min (60 atoms, 100 k-points) on 16 vCPUs, summing to 11 min.", "r²SCAN relaxation (15 atoms, 5×5×5 k-mesh, spin-polarised, 5 steps): 36 s on 16 vCPUs (Intel Xeon).", "r²SCAN single point (15 atoms, 162 k-points, spin-polarised, light settings): 29 s on 16 vCPUs (Intel Xeon).", "r²SCAN single point with band energies, 2 runs (15 atoms, 400 k-points, spin-polarised): 26 s (bands at 90 k-points) and 34 s (bands at 3 k-points) on 16 vCPUs.", "Together these used 3.5 vCPU-hours."]}}